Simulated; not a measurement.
{"formula": "Ba2PdAs2", "space_group": "C2/m", "property": "surface energy and work function", "of": {"face": "(0 0 1)", "termination": "Ba, with As at 0.53 Å and Pd at 2.41 Å beneath it as cut"}, "method": {"name": "r²SCAN+rVV10 on a slab", "program": "dft", "known_error": "In our r²SCAN tests, work functions were 0.2 eV too low on average and up to 0.7 (37 faces of 16 crystals), and five elements' mean surface energies within 21% of measurement; compounds' are untested."}, "notes": ["The surface stress is rough: in our test on one face of a metal, it went from 0.8 to 1.9 N/m with the mesh and the thickness.", "The cut breaks 15.4 Ba–As (3.45 Å) bonds per nm², for the two new faces together.", "The slab is bare and stoichiometric. A learned potential (PET-OMat) chose its cut and starting positions, from which r²SCAN+rVV10 relaxed it. A reconstruction may have been missed, and no other thickness was tried."], "structure": {"cell": {"a": 12.062, "b": 4.306, "c": 11.644, "beta": 109.15}, "sites": [["Ba", "4i", 0.0838, 0, 0.4012], ["Ba", "4i", 0.3031, 0, 0.8611], ["Pd", "4i", 0.4274, 0, 0.1818], ["As", "4i", 0.0395, 0, 0.9119], ["As", "4i", 0.3453, 0, 0.3532]], "relaxed_in": "r²SCAN+rVV10", "starting_structure": "a calculated one from the Alexandria database", "slab": {"atoms": 10, "thickness_A": 11.0, "surface_cell": {"a": 4.31, "b": 6.4, "gamma": 109.6}}}, "values": {"surface_energy_J_per_m2": 0.61, "work_function_eV": 2.68, "tensile_surface_stress_averaged_over_directions_N_per_m": 0.5, "outer_atoms_move_out_from_slab_middle_A": {"Ba": -0.06}}, "ground_state": {"method": "r²SCAN+rVV10", "program": "dft", "energy_above_hull_meV_per_atom": 32, "magnetic_order": "none"}, "run_times": {"this_property": ["The learned potential PET-OMat, first guess at the structure, which DFT may not use (10 atoms): 6 s on 4 vCPUs (AMD EPYC).", "The learned potential PET-OMat, screening and relaxations of candidate slabs, 3 runs (at most 112 atoms): from 48 s (1 face) to 3.4 min (14 faces) on 16 vCPUs (AMD EPYC), summing to 5.3 min.", "r²SCAN+rVV10 relaxation in a fixed cell, 4 runs (cell with vacuum): from 19 s (10 atoms, 81 k-points, 5 steps) to 4.2 min (30 atoms, 36 k-points, 5 steps) on 16 vCPUs (Intel Xeon), summing to 9.3 min.", "r²SCAN+rVV10 single point, 7 runs: from 26 s (10 atoms, 169 k-points, cell with vacuum) to 2.4 min (30 atoms, 65 k-points, cell with vacuum) on 16 vCPUs (Intel Xeon), summing to 10 min.", "Together these used 6.7 vCPU-hours.", "These runs were for 4 cuts of its faces together."]}}